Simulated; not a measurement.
{"formula": "FeScF6", "space_group": "R-3", "property": "altermagnetism and spin splitting", "method": {"name": "r²SCAN+U (U = 2.5 eV on Fe)", "program": "dft", "known_error": "Its classing of a given order agreed with a second analysis for all 137 antiferromagnets in our tests, so it is as sure as the calculated order and structure."}, "notes": ["The remaining notes are on the crystal's structure and ground state.", "In our tests on five chlorides and bromides, the gap in r²SCAN with a U was up to 1.5 eV too narrow. We have tested no fluoride, whose gap may be several eV too narrow.", "r²SCAN+U can choose the wrong magnetic order, or give one to a crystal that really has none."], "values": {"is_altermagnet": false, "largest_spin_moment_within_a_sphere_μB": 4.12}, "structure": {"cell": {"a": 5.321, "c": 13.725}, "sites": [["Fe", "3a", 0, 0, 0], ["Sc", "3b", 0, 0, 0.5], ["F", "18f", 0.0712, 0.3258, 0.0816]], "relaxed_in": "r²SCAN+U (U = 2.5 eV on Fe)", "starting_structure": "a calculated one from the Open Quantum Materials Database"}, "ground_state": {"method": "r²SCAN+U", "program": "dft", "energy_above_hull_meV_per_atom": 8, "magnetic_order": "antiferromagnetic"}, "notes_on_the_results": {"notes": ["In the calculated order, spins are parallel out to 5.32 Å, and opposed in all of the Fe–Fe pairs at 5.51 Å and in all at 7.66 Å. The real crystal's pattern can be another.", "It isn't an altermagnet, since a translation takes one spin's atoms to the other's, which makes the two spins' bands the same at every k-point. None of the orders that were searched is one."]}}